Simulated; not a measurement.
{"formula": "Ti2TaW6", "space_group": "C2/m", "property": "optical response and colour of a metal", "method": {"name": "r²SCAN", "program": "dft", "known_error": "In our tests on 21 metals, its reflectance near 633 nm missed the measured one by 4 percentage points in the median, but by 19 to 28 in copper, TiN and AuAl₂, and in an earlier test by 38 in VN."}, "notes": ["The spectrum is that of independent particles, without local fields or spin–orbit coupling. The free electrons' damping isn't calculated, but taken as 0.1 eV. The transitions between bands are smeared by 0.1 eV, and their lifetimes, which would smooth peaks and dips, are left out.", "A reflectance is a flat surface's at normal incidence, and the colour is that of its mirror reflection in daylight. They and ε are means over polarisations. The film is free-standing and has that mean ε, and the sunlight is AM1.5G. The sphere is far smaller than the wavelength, and a value for a range is a mean over photon energy.", "The lowest plasmon is taken as the first energy at which ε₁ rises through zero with an ε₂ under 2, or under 5 if that zero is sharp. The strongest peak of energy loss can lie far higher. Over 8 eV ε₁ often grazes zero, so the plasmon can be many eV wide, and another zero could have counted. Its energy hasn't been tested against measurement."], "values": {"unscreened_plasma_energy_of_free_electrons_eV": 4.68, "least_unscreened_plasma_energy_over_polarisations_eV": 4.37, "polarisation_of_plasmon_and_onset": "in the direction in which the crystal conducts best", "lowest_plasmon_eV": 10.36, "interband_onset_eV": null, "reflectance_percent": {"450 nm": 53, "550 nm": 55, "633 nm": 58, "650 nm": 59}, "permittivity_at_633_nm": {"ε1": -1.7, "ε2": 25}, "interband_ε2": {"0.5 eV": 104, "0.75 eV": 67, "1 eV": 49, "1.25 eV": 38, "1.5 eV": 29, "2 eV": 24, "3 eV": 19, "5 eV": 21}, "plasmonic_quality_−ε1/ε2_at_633_nm": 0.07, "colour_CIELAB": {"L*": 79, "a*": 1, "b*": 3, "C*": 3}, "sunlight_absorbed_by_an_opaque_piece_percent": 36, "daylight_through_a_10_nm_film_percent": 19, "width_of_hyperbolic_range_eV": 0.0, "absorption_of_a_small_sphere_in_water_um2_per_um3": {"400 to 700 nm": 12, "700 to 1350 nm": 4.1}, "mean_interband_ε2_from_800_to_2500_nm": 54}, "structure": {"cell": {"a": 13.127, "b": 4.473, "c": 5.274, "beta": 110.83}, "sites": [["Ti", "4i", 0.1139, 0, 0.567], ["Ta", "2a", 0, 0, 0], ["W", "4i", 0.2253, 0, 0.124], ["W", "4i", 0.3345, 0, 0.6716], ["W", "4i", 0.4458, 0, 0.226]], "relaxed_in": "r²SCAN", "starting_structure": "a calculated one from the Alexandria database"}, "ground_state": {"method": "r²SCAN", "program": "dft", "energy_above_hull_meV_per_atom": 29, "magnetic_order": "none"}, "notes_on_the_results": {"notes": ["The free electrons' plasma energy is 4.68 eV (5.1 at 5° from a, 4.5 along b and 4.4 nearly perpendicular to the ab plane). The plasmon is given for light polarised in the direction in which the crystal conducts best. That polarisation's ε₁ first rises through zero at 2.24 eV, but with an ε₂ of 23 that is too damped to count as a plasmon. The lowest zero that is sharp, or has little loss, is the plasmon at 10.36 eV.", "Up to 8 eV, the mean ε₂ of the transitions between bands has a local peak of 22 at 5.2 eV. For light polarised in the direction in which the crystal conducts best, the ε₂ of the transitions between bands is already over 1 at 0.3 eV, the lowest energy that is looked at, so no onset is given. A clear window, in which it stays under 1 just above the plasmon, is looked for only where the plasmon lies under 5 eV.", "At 633 nm, by axis, ε is −3.5 + 25i along b, −2.0 + 24i at 5° from c and 0.36 + 25i nearly perpendicular to the bc plane. Depending on the polarisation, the reflectance runs from 57 to 60%, a contrast of 3 points.", "The absorption of a small sphere of it in water has no strong, clear peak between 0.5 and 5 eV, but rises to 25 μm² per μm³ by 5 eV. The sphere's plasmon needs ε₁ near −3.5 and a small ε₂.", "From 1.84 eV to 2.34 eV, ε₁ is negative for one polarisation and positive for another, and that is the widest of several such stretches. But to count as hyperbolic it has to be larger in size than ε₂ in both, and no such range is 0.05 eV wide. Within that stretch it comes nearest at 2.24 eV, where ε is −0.69 + 22i along b and 0.67 + 23i at 46° from a."]}, "run_times": {"this_property": ["r²SCAN single point with independent-particle optics (9 atoms, 420 k-points, 210-point k-mesh for the optics, 151 bands, k·p interpolation between the k-points): 3.5 min on 4 vCPUs (AMD EPYC)."]}}